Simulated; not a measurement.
{"formula": "MnZn3", "space_group": "I4/mmm", "property": "magnetic ground state among collinear orders", "method": {"name": "r²SCAN", "program": "dft", "known_error": "On metals of V to Ni other than oxides and halides in our tests, it told rightly whether a magnet has a net moment or is an antiferromagnet in 82 of 96, made strong magnets' net moments 14% too large on average, and gave moments to 13 of 22 that have no magnetic order. Its competing phases and elements may have used any of our builds. Put on one zero, their energies agreed within 0.13 meV per atom in nine of ten, but about one magnetic run in fifty ended in another state."}, "notes": ["The moments are spins alone, and a site's is that within a sphere whose radius is about 0.4 of its atom's shortest bond.", "A label such as Zn1 counts that element's sites, in the structure's order.", "Plain r²SCAN's moments in the antiferromagnetic metals that we tested were about right where the measured ones are large, but 1 to 2 μB too high where those are about 2 μB or less. Plain r²SCAN also gives moments, small or large, to many metals that have no magnetic order."], "caution": "Some of these results are doubtful; see the notes after them.", "values": {"magnetic_order": "antiferromagnetic", "kind_of_order_is_decided_in_this_method": false, "net_moment_μB_per_formula_unit": 0.0, "site_moments_μB": {"Mn": [3.62, -3.62], "Zn1": [0.08, -0.08, 0.0], "Zn2": [0.04, -0.04, 0.0], "Zn3": [0.03, -0.03]}, "list_of_orders": [{"order": "the ground state's order (spins opposed in none of the Mn–Mn pairs at 3.68 Å, half at 3.87 Å and 1/4 at 4.64 Å)", "energy_meV_per_magnetic_atom": -1.6}, {"order": "parallel spins", "energy_meV_per_magnetic_atom": 0}, {"order": "spins opposed in none of the Mn–Mn pairs at 3.68 Å, all at 3.87 Å and half at 4.64 Å", "energy_meV_per_magnetic_atom": 17.2}, {"order": "spins opposed in none of the Mn–Mn pairs at 3.68 Å, none at 3.87 Å and all at 4.64 Å", "energy_meV_per_magnetic_atom": 29}, {"order": "spins opposed in all of the Mn–Mn pairs at 3.68 Å, none at 3.87 Å and none at 4.64 Å", "energy_meV_per_magnetic_atom": 34}]}, "structure": {"cell": {"a": 3.846, "c": 15.071}, "sites": [["Mn", "4e", 0, 0, 0.122], ["Zn", "4c", 0, 0.5, 0], ["Zn", "4d", 0, 0.5, 0.25], ["Zn", "4e", 0, 0, 0.371]], "relaxed_in": "r²SCAN", "starting_structure": "a calculated one from the Alexandria database"}, "ground_state": {"method": "r²SCAN", "program": "dft", "energy_above_hull_meV_per_atom": 20}, "notes_on_the_results": {"notes": ["By their coarse meshes of k-points, the list's energies can be several meV off.", "The crystal lies 20 meV per atom above another structure of this formula, a measured one (COD 1522570) in space group Pm-3m.", "The magnetic order is undecided, since the lowest states are too close to rank with confidence. One of them has a net moment of 3.4 μB per formula unit, and the values are for another. Spins are parallel out to 3.68 Å, and opposed in half of the Mn–Mn pairs at 3.85 Å and in 1/4 at 4.72 Å. The spins form (110) layers 2.7 Å apart, two up and two down.", "This is the lowest state found from nine collinear starts. The list's distances and energies, per Mn, are from rougher runs with fewer k-points, on the structure relaxed from parallel spins. With the two compared states relaxed and with the full k-points, this state lies 1.8 meV per Mn below parallel spins. The list leaves out further states, from +44 up.", "In its magnetic order, a distortion shifts atoms by up to 0.02 Å, which is averaged out in the structure that is given."]}}